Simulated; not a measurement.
{"formula": "K6OTe2", "space_group": "P-3m1", "property": "relaxed structure and formation energy", "method": {"name": "r²SCAN+rVV10", "program": "dft"}, "notes": ["A learned potential took the relaxation's first steps, and DFT finished it. No distortion of lower symmetry was looked for, except any that an order of spins or orbitals brings, so the crystal may be unstable against one.", "The values with spin–orbit coupling rest on a further run, with no atom moved. All the others leave it out.", "The hull is built from a list of measured and predicted phases of these elements, in the same method. Most of those were relaxed by a learned potential and then loosely by DFT, which in a few left the potential's cell as it was.", "The formation energy is relative to bcc K, O₂ molecules and trigonal Te.", "Our list of phases has no other structure of this formula, so none was compared.", "The gap in r²SCAN+rVV10 is typically 20 to 30% too narrow, by our tests."], "values": {"formation_energy_eV_per_atom": -1.239, "energy_above_hull_meV_per_atom": 0, "cohesive_energy_eV_per_atom": 2.73, "band_gap_eV": 2.0, "gap_is_direct": true, "least_direct_gap_eV": 2.0, "density_g_per_cm3": 2.93, "volume_Å3_per_atom": 31.8, "magnetic_order": "none", "formation_energy_with_spin_orbit_eV_per_atom": -1.236, "band_gap_with_spin_orbit_eV": 1.91, "least_direct_gap_with_spin_orbit_eV": 1.91, "dimensions_of_bonding": 3, "is_polar": false, "nearest_neighbours_Å": {"K–O": 2.58, "K–Te": 3.58}, "neighbours": {"K": "1 O at 2.58 Å, 4 K (2 at 3.44 and 2 at 3.66 Å) and 4 Te (1 at 3.58, 1 at 3.66 and 2 at 3.76 Å)", "O": "6 K at 2.58 Å [OK₆ octahedron, angles 84 to 96°]", "Te": "12 K (3 at 3.58, 3 at 3.66 and 6 at 3.76 Å) [TeK₁₂ anticuboctahedron]"}, "lowest_mixture_of_other_formulas": [{"formula": "K2Te", "space_group": "Fm-3m", "share_of_atoms": 0.667, "formation_energy_eV_per_atom": -1.205, "structure_is_from": "the Materials Project"}, {"formula": "K2O", "space_group": "Fm-3m", "share_of_atoms": 0.333, "formation_energy_eV_per_atom": -1.214, "structure_is_from": "the Materials Project"}], "energy_above_that_mixture_meV_per_atom": -31}, "structure": {"cell": {"a": 7.495, "c": 5.884}, "sites": [["K", "6i", 0.1707, 0.8293, 0.2237], ["O", "1a", 0, 0, 0], ["Te", "2d", "1/3", "2/3", 0.7318]], "relaxed_in": "r²SCAN+rVV10", "before_relaxation": {"source": "a calculated one from the Alexandria database", "space_group": "P-3m1", "cell": {"a": 7.663, "c": 5.99}, "sites": [["K", "6i", 0.1701, 0.8299, 0.2226], ["O", "1a", 0, 0, 0], ["Te", "2d", "1/3", "2/3", 0.7319]]}}, "notes_on_the_results": {"notes": ["The relaxed crystal is itself among the listed phases, one from Alexandria.", "No moments survive from a start with parallel spins.", "The band gap is direct, at Γ."], "on_the_method": {"known_error": "On compounds with a large volume per atom in our tests, it missed measured formation enthalpies by 0.06 eV per atom and volumes by 1.7% on average. Its competing phases and elements may have used any of our builds. Put on one zero, their energies agreed within 0.13 meV per atom in nine of ten, but about one magnetic run in fifty ended in another state."}}, "run_times": {"relaxation_and_ground_state": ["The learned potential PET-MAD, first guess at the structure, which DFT may not use (9 atoms): 13 s on 4 vCPUs (AMD EPYC).", "r²SCAN+rVV10 single point, 3 runs (9 atoms): from 9 s (36 k-points) to 18 s (175 k-points) on 4 vCPUs (Intel Xeon), summing to 43 s.", "r²SCAN+rVV10 relaxation (9 atoms, 36 k-points, 5 steps): 14 s on 4 vCPUs (Intel Xeon).", "r²SCAN+rVV10 single point with band energies, 2 runs (9 atoms, 36 k-points): 9 s (bands at 3 k-points) and 18 s (bands at 54 k-points) on 4 vCPUs (Intel Xeon).", "r²SCAN+rVV10+SOC single point with band energies (9 atoms, 36 k-points, bands at 7 k-points): 13 s on 16 vCPUs (Intel Xeon).", "Together these used 9.9 vCPU-minutes."]}}